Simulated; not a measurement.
{"formula": "Ca3FeRhO6", "space_group": "R-3c", "property": "refractive index and optical absorption", "method": {"name": "r²SCAN+U by independent particles, moved to HSE06's gap, without excitons, local fields, phonons or spin–orbit coupling", "program": "dft", "known_error": "We have no test on magnets, and in our tests on 54 other crystals with direct gaps over 1.2 eV, it missed the refractive index measured below the gap by 3% on average."}, "notes": ["In a magnet one shift for all transitions is crude, and those within an ion's own shell, which colour many such crystals, are missing.", "The onsets share the error of HSE06's gap. In our tests on 44 magnetic insulators of 3d metals, HSE06 missed the measured gap, mostly an edge of absorption, by 0.7 eV on average, and was usually too wide.", "The remaining notes are on the crystal's structure and ground state.", "In our tests on oxides, the gap in r²SCAN with a U missed measured ones by 0.5 eV on average, and was about as often too wide as too narrow.", "r²SCAN+U can choose the wrong magnetic order, or give one to a crystal that really has none."], "caution": "Some of these results are doubtful; see the notes after them.", "structure": {"cell": {"a": 9.145, "c": 10.782}, "sites": [["Ca", "18e", 0.3691, 0, 0.25], ["Fe", "6a", 0, 0, 0.25], ["Rh", "6b", 0, 0, 0], ["O", "36f", 0.0204, 0.1785, 0.3792]], "relaxed_in": "r²SCAN+U (U = 2.5 eV on Fe)", "starting_structure": "a measured one from the Crystallography Open Database"}, "values": {"refractive_index_at_long_wavelengths": 2.17, "electronic_permittivity": 4.69, "refractive_index_at_589_nm": 2.26, "refractive_index_at_589_nm_by_polarisation": {"across c": 2.14, "along c": 2.49}, "birefringence_at_long_wavelengths": 0.255, "birefringence_at_589_nm": 0.353, "abbe_number": 13, "onset_of_direct_absorption_at_1_per_μm_eV": 3.0, "onset_above_band_gap_eV": 0.16, "onset_of_direct_absorption_at_10_per_μm_eV": 3.19, "direct_absorption_at_589_nm_per_μm": 0, "efficiency_of_an_ideal_solar_cell_0.5_μm_thick_by_direct_absorption_percent": 4.5}, "ground_state": {"method": "r²SCAN+U", "program": "dft", "energy_above_hull_meV_per_atom": 10, "magnetic_order": "antiferromagnetic"}, "notes_on_the_results": {"notes": ["Every transition is moved up by 1.16 eV, which makes the least direct gap 2.84 eV, as in HSE06. That is also its band gap.", "The transition across r²SCAN+U's least direct gap is forbidden or nearly so: its Kane energy 2|p|²/m is under 0.01 eV. No transition at that point up to 3.0 eV higher has a mean Kane energy of 1 eV.", "Some polarisation reaches 1 per μm at 2.97 eV, and at 3.14 eV all of them do, a spread of 0.17 eV. By axis, it is first reached at 3.10 eV across c and 2.97 eV along c.", "Up to 10 eV, the mean ε₂, smoothed, has 5 peaks, of which the lowest in energy and the most prominent are 2.4 at 3.4 eV, 6.6 at 6.5 eV, 6.3 at 7.5 eV and 4.3 at 9.1 eV.", "Sunlight (AM1.5G) offers 2.8 mA/cm² above the band gap of 2.84 eV, of which a film 500 nm thick on a mirror, with no reflection at its front, absorbs 1.9. With only the radiative loss of a perfect absorber with that gap, a film's efficiency would be 4.5%.", "The order of its spins splits polarisations that the given structure makes alike, so the spread of the onsets is unsure, and the birefringence may owe something to that order."]}, "run_times": {"this_property": ["HSE06 single point with band energies (44 atoms, 16 k-points, bands at 2 k-points, spin-polarised): 4.8 min on 32 vCPUs (AMD EPYC).", "r²SCAN+U single point with independent-particle optics, 2 runs (44 atoms, 80 k-points, spin-polarised): 3.0 min (1 k-point for the optics, 160 empty bands) and 1.8 h (218 empty bands) on 16 vCPUs (AMD EPYC).", "Together these used 32 vCPU-hours."]}}